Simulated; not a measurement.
{"formula": "Mg5Ag6Zn", "space_group": "Immm", "property": "electric field gradients and quadrupole couplings", "method": {"name": "r²SCAN", "program": "dft", "known_error": "In our tests on 74 crystals, 83 quadrupole couplings of various elements lay typically 10% from the measured ones, and within 25% four times in five, though small ones can be far off."}, "caution": "Some of these results are doubtful; see the notes after them.", "values": {"sites": null}, "structure": {"cell": {"a": 4.618, "b": 6.578, "c": 13.872}, "sites": [["Mg", "2a", 0, 0, 0], ["Mg", "4i", 0, 0, 0.3276], ["Mg", "4j", 0.5, 0, 0.1657], ["Ag", "4h", 0, 0.2352, 0.5], ["Ag", "8l", 0, 0.2581, 0.1608], ["Zn", "2d", 0.5, 0, 0.5]], "relaxed_in": "r²SCAN", "starting_structure": "a calculated one from the Alexandria database"}, "ground_state": {"method": "r²SCAN", "program": "dft", "energy_above_hull_meV_per_atom": 5, "magnetic_order": "none"}, "notes_on_the_results": {"notes": ["The gradients are for atoms at rest. Vzz is the tensor's principal value of largest size, in 10²¹ V/m², and η its asymmetry. C_Q is the size of eQVzz/h, for ⁶⁷Zn, which has spin 5/2 and Q = +122 mb (Stone, IAEA, INDC(NDS)-0833, 2021). A site's number counts its element's sites in the structure's order. None is given as a value, since a gradient at Zn didn't settle.", "The gradient at Zn didn't settle, since its Vzz of about +0.17 changes by 0.12 on a coarser mesh of k-points.", "Vzz at other sites: Mg1 −0.34, Mg2 +0.19, Mg3 −0.01 (with η = 0.90, so of unsure sign), Ag1 −1.84, Ag2 −1.04. Vzz at Ag2 is unsure, since it changes much with the k-points.", "At another element's site that isn't called unsure, a coarser mesh of k-points may change the gradient by up to a quarter, or by 0.04 × 10²¹ V/m² where it is small."]}, "run_times": {"this_property": ["r²SCAN single point with electric field gradients, 2 runs (12 atoms): 9 s (432 k-points) and 16 s (960 k-points) on 16 vCPUs (AMD EPYC)."]}}